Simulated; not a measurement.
{"formula": "La3PN5", "space_group": "I4/mcm", "property": "band gap", "method": {"name": "HSE06, without phonons or spin–orbit coupling", "program": "dft", "known_error": "In our tests HSE06 and r²SCAN disagreed on which magnets are half-metals, as on Co₂MnSi and Co₂FeSi, and we have no test of one spin's gap against measurement."}, "notes": ["HSE06 exaggerates a metal's splitting of the spins, and can make a half-metal of one that really has no such gap, or no moments.", "The calculation keeps the crystal's symmetry, so it could miss a gap that needs orbitals or charges to order, or atoms to pair.", "The remaining notes are on the crystal's structure and ground state.", "r²SCAN can give a metal moments that are too large, or that the real one lacks, and can choose the wrong order."], "values": {"band_gap_eV": 0.0, "gap_of_one_spin_eV": 2.88, "sizes_of_the_largest_moments_within_atomic_spheres_μB": {"N": 0.39}}, "structure": {"cell": {"a": 6.878, "c": 10.992}, "sites": [["La", "4a", 0, 0, 0.25], ["La", "8h", 0.1819, 0.6819, 0], ["P", "4b", 0, 0.5, 0.25], ["N", "4c", 0, 0, 0], ["N", "16l", 0.1324, 0.6324, 0.3434]], "relaxed_in": "r²SCAN", "starting_structure": "a calculated one from the Open Quantum Materials Database"}, "ground_state": {"method": "r²SCAN", "program": "dft", "energy_above_hull_meV_per_atom": 0, "band_gap_eV": 0.0, "magnetic_order": "ferromagnetic"}, "notes_on_the_results": {"notes": ["It is a half-metal in HSE06: the majority spin has a gap of 2.88 eV, with the Fermi level about 0.3 eV above the gap's lower edge.", "In r²SCAN it isn't a half-metal."]}, "run_times": {"this_property": ["HSE06 single point with band energies (18 atoms, 75 k-points, bands at 10 k-points, spin-polarised): 11 min on 16 vCPUs (AMD EPYC)."]}}